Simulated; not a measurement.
{"subject": "Segregation of S in place of Al to the coincidence interface of Al-terminated θ-CuAl2(001) with Ta-terminated WC-type TaN(0001)", "series": ["Guests in place of Al at the coincidence interface of Al-terminated θ-CuAl2(001) with Ta-terminated WC-type TaN(0001), in which the guest changes", "S in place of Al at the interfaces of CuAl2 (θ phase), in which the other material or the faces that meet changes"], "method": "Plane-wave PAW r²SCAN, at a cutoff of 510 eV, with no spin–orbit coupling, zero-point energy or entropy. The periodic cell has 198 sites and one guest for every 1.08 nm² of the interface, 8.5 Å from its images. Its size is fixed, and its second interface, whose atoms are held, is 13.0 Å away across the CuAl2. The learned potential PET-MAD proposed forms at the interface from 83 starts. r²SCAN relaxed 7 of those forms, mostly the likeliest to be lowest. The perfect crystal, in a cell of 96 sites, was searched likewise. Throughout, the perfect crystal included, the guest replaces one Al atom. It may prefer another sort of site, which isn't compared here. A guest beside a vacancy wasn't tried, and a large one may lie lower there. Nor was it tried on the sites of the TaN or inside that, where it may lie lower. Relaxations ran to 0.015 eV/Å, looser than the program's default, on 4 k-points with a Gaussian smearing of 0.25 eV. Each energy is a single point on 22 k-points, at a smearing of 0.15 eV, with a search for lower electronic states, extrapolated to no smearing. In those the program solves a few k-points and interpolates to the rest, which isn't its default, and the search's trials take a coarser mesh. The other cells' meshes are about as dense. The other methods are such single points on r²SCAN's lowest structures, scaled to their own volume of CuAl2: PBEsol (480 eV, lengths × 1.0011) and RPBE (480 eV, lengths × 1.0199). Neighbours are an element's atoms up to 1.25 times as far as its nearest. A Bader charge is left out where the program warned that the basins are ill-defined. A segregation energy is a form's energy less that of the guest's lowest form in the perfect crystal, so a negative one means that the interface binds it. Whether the guest would dissolve or precipitate isn't tested.", "known_errors": "In our tests on 6 cases at interfaces, twice the area moved the lowest segregation energy by 0.04 eV on average (8% of the mean size, and at most 0.11 eV), and the change in the work of separation by 0.07 eV on average (8% of the mean size, and at most 0.18 eV). Harder searches on other potentials found a form over 0.05 eV lower, in the bulk or at the interface, in none of 20 random cases, and on the faces in 4 of 20. None of those tests had a compound wire or SiO2. ", "lab_check": "Too few measurements could be compared to pass or fail our segregation energies at interfaces. Against the only one, a loosely measured enthalpy at Al's interface with Al₂O₃, r²SCAN bound the guest too weakly, by 57% of the measured size.", "clean_interface": {"method": "r²SCAN", "surface_cells_of_wire_and_partner": [3, 15], "angle_between_their_shortest_lattice_vectors_deg": 15.0, "wire_strain_percent": 0, "partner_principal_strains_percent": [0.1, -3.7], "wire_thickness_A": 13.0, "partner_thickness_A": 11.0, "wire_atoms_in_a_full_layer": 18, "wire_atoms_added_at_the_interface": 3, "wires_outer_layers": [{"atoms": 15, "spacing_from_the_partners_first_layer_A": 2.29}], "pairs_across_the_interface": {"Al-N": {"shortest_A": 3.65}, "Al-Ta": {"shortest_A": 2.73, "within_3.49_A": {"pairs_per_nm2": 41.7, "mean_A": 2.83}}, "Cu-Ta": {"shortest_A": 4.0}}, "work_of_separation_J_m2": 4.26, "parted_face": "The faces keep the interface's own arrangement or number of atoms, so they aren't both perfect.", "work_of_adhesion_against_a_perfect_face_J_m2": 3.75, "work_of_parting_one_layer_within_the_wire_J_m2": 2.36, "found_by": "learned potentials' searches over translations and the number of the wire's formula units, with the lowest forms relaxed in r²SCAN. The orientation and termination were chosen, and the interface was kept sharp.", "antisites": "Unlike atoms of the wire have changed places beside the clean interface, so some may lie on the other element's sites. Sites here are named by their atoms in the clean cell. So a guest or vacancy in such an atom's place is really on the other sublattice, and its binding includes that antisite's removal, while the other element in its place restores the crystal's order."}, "in_the_perfect_crystal": [{"form": "in place of Al", "r²SCAN": {"site_without_the_guest": {"neighbours": "4 Cu at a mean 2.56 Å and 11 Al at a mean 3.04 Å", "Voronoi_volume_A3": 15.6}, "guest_off_that_site_A": 1.13, "guest_to_neighbours_A": {"Al": [2.36, 2.37, 2.41, 2.77], "Cu": [2.52, 2.52]}, "guest_Voronoi_volume_A3": 16.2, "largest_move_of_the_host_A": 0.28, "guest_Bader_charge_e": -1.6}}], "at_the_interface": [{"form": "in place of Al, 1.2 Å from the plane", "such_places_per_nm2": 0.93, "r²SCAN": {"site_without_the_guest": {"neighbours": "9 Al at a mean 2.95 Å, 3 Ta at a mean 2.85 Å, 2 Cu at a mean 3.40 Å and 3 N at a mean 4.41 Å", "Voronoi_volume_A3": 16.9}, "guest_off_that_site_A": 0.55, "guest_to_neighbours_A": {"Ta": [2.42, 2.46, 2.47], "Al": [2.89, 2.93, 3.0, 3.01, 3.02, 3.02, 3.31, 3.58], "N": [3.23]}, "guest_Voronoi_volume_A3": 17.4, "largest_move_of_the_host_A": 0.23, "segregation_energy_eV": -0.78}}, {"form": "in place of Al, 1.1 Å from the plane", "such_places_per_nm2": 0.93, "r²SCAN": {"site_without_the_guest": {"neighbours": "1 Cu at a mean 2.36 Å, 3 Ta at a mean 2.77 Å and 7 Al at a mean 2.91 Å", "Voronoi_volume_A3": 16.4}, "guest_off_that_site_A": 0.43, "guest_to_neighbours_A": {"Cu": [2.26], "Ta": [2.44, 2.44, 2.48], "Al": [2.84, 2.96, 3.02, 3.1, 3.12, 3.15]}, "guest_Voronoi_volume_A3": 15.6, "largest_move_of_the_host_A": 0.98, "segregation_energy_eV": -0.64}}, {"form": "in place of Al, 1.2 Å from the plane", "such_places_per_nm2": 0.93, "r²SCAN": {"site_without_the_guest": {"neighbours": "1 Cu at a mean 2.44 Å, 7 Al at a mean 2.92 Å and 3 Ta at a mean 2.84 Å", "Voronoi_volume_A3": 17.3}, "guest_off_that_site_A": 0.54, "guest_to_neighbours_A": {"Ta": [2.44, 2.45, 2.46], "Al": [2.88, 2.91, 3.01, 3.04, 3.05, 3.06, 3.58], "N": [3.22], "Cu": [3.31, 3.81, 3.89]}, "guest_Voronoi_volume_A3": 17.9, "largest_move_of_the_host_A": 0.55, "guest_Bader_charge_e": -1.25, "segregation_energy_eV": -0.62}}, {"form": "in place of Al, 1.2 Å from the plane", "such_places_per_nm2": 0.93, "r²SCAN": {"site_without_the_guest": {"neighbours": "8 Al at a mean 2.90 Å, 3 Ta at a mean 2.84 Å and 2 N at a mean 4.24 Å", "Voronoi_volume_A3": 17.7}, "guest_off_that_site_A": 0.52, "guest_to_neighbours_A": {"Ta": [2.45, 2.47, 2.49], "Al": [2.85, 2.9, 2.97, 3.04, 3.07, 3.08, 3.33], "N": [3.27]}, "guest_Voronoi_volume_A3": 17.9, "largest_move_of_the_host_A": 0.99, "guest_Bader_charge_e": -1.29, "segregation_energy_eV": -0.56}}, {"form": "in place of Al, 1.2 Å from the plane (the roomiest site)", "such_places_per_nm2": 0.93, "r²SCAN": {"site_without_the_guest": {"neighbours": "1 Cu at a mean 2.76 Å, 7 Al at a mean 2.95 Å and 3 Ta at a mean 2.87 Å", "Voronoi_volume_A3": 18.3}, "guest_off_that_site_A": 0.51, "guest_to_neighbours_A": {"Ta": [2.48, 2.49, 2.5], "Al": [2.87, 2.92, 3.04, 3.04, 3.04, 3.11], "N": [3.3]}, "guest_Voronoi_volume_A3": 18.9, "largest_move_of_the_host_A": 0.44, "segregation_energy_eV": -0.51}}, {"form": "in place of Al, 1.2 Å from the plane", "such_places_per_nm2": 0.93, "r²SCAN": {"site_without_the_guest": {"neighbours": "2 Cu at a mean 2.64 Å, 7 Al at a mean 2.98 Å and 3 Ta at a mean 2.87 Å", "Voronoi_volume_A3": 17.1}, "guest_off_that_site_A": 0.58, "guest_to_neighbours_A": {"Ta": [2.45, 2.45, 2.46], "Al": [2.89, 2.9, 2.95, 3.02, 3.08, 3.12], "Cu": [3.11, 3.42, 3.84], "N": [3.23]}, "guest_Voronoi_volume_A3": 17.6, "largest_move_of_the_host_A": 0.23, "guest_Bader_charge_e": -1.24, "segregation_energy_eV": -0.43}}], "lowest_form": {"segregation_energy_eV": {"r²SCAN": -0.78, "PBEsol": -1.01, "RPBE": -0.81}, "agreement": "The methods agree on the sign. In r²SCAN, PBEsol and RPBE the interface binds the guest. They span 0.23 eV, or 23% of the largest."}, "cohesion": {"method": "The cell is parted between its two materials by 13 Å of vacuum, with a dipole correction, and relaxed. The change in the work of separation is the guest's energy on the faces less that in its lowest form at the interface (Rice and Wang's measure), so a positive one strengthens it and a negative one embrittles it. This is ideal brittle parting, with no plasticity, and it matters only as far as the guest gathers there. r²SCAN relaxed 13 of the potential's forms on the faces. The two materials stay joined at the cell's second interface.", "lab_check": "This sort missed its lab check, of the sign of a guest's effect on adhesion. With the guest in the lowest form that counted on either face, r²SCAN (in some cases r²SCAN+rVV10) had the right sign in 12 of 13 cases where it lowers a measured adhesion, and in 6 of 11 where it raises one (3 of 11 before we found values on oxides' faces unsound, and stopped counting them). With the guest kept on the wire's face those were 9 of 13 and 9 of 11. Most of the measurements are loose, and a bare face can be far more reactive than a real one.", "doubts": ["Some of these results are doubtful; see the notes after them."], "with_the_guest_on_the_face_of_the_wire": {"form": "0.3 Å beyond the outermost plane of the face of CuAl2, with one Al site left empty 2.6 Å away", "r²SCAN": {"site_without_the_guest": {"neighbours": "5 Al at a mean 2.75 Å and 1 Cu at a mean 2.68 Å"}, "guest_off_that_site_A": 2.56, "guest_to_neighbours_A": {"Al": [2.32, 2.33, 2.34]}, "largest_move_of_the_host_A": 1.28, "change_in_work_function_eV": 0.1, "segregation_energy_eV": -3.02}, "change_in_work_of_separation_eV_per_guest": {"r²SCAN": -2.24, "PBEsol": -1.77, "RPBE": -2.05}, "at_this_coverage": {"r²SCAN": {"J_m2": -0.33, "percent_of_the_clean_work": -7.8}}, "agreement": "The methods agree on the sign. In r²SCAN, PBEsol and RPBE it lowers the work of this parting, which isn't the easiest. They span 0.47 eV, or 21% of the largest."}, "with_the_guest_on_the_face_of_the_other_material": {"form": "1.8 Å beyond the outermost plane of the face of TaN, with one Al site left empty on the other face", "r²SCAN": {"site_without_the_guest": {"neighbours": "9 Al at a mean 2.79 Å and 3 Cu at a mean 3.49 Å"}, "guest_to_neighbours_A": {"Ta": [2.45, 2.47, 2.48], "N": [3.22]}, "largest_move_of_the_host_A": 0.6, "guest_Bader_charge_e": -1.03, "change_in_work_function_eV": -0.01, "segregation_energy_eV": -4.22}, "change_in_work_of_separation_eV_per_guest": {"r²SCAN": -3.44, "PBEsol": -2.96, "RPBE": -3.16}, "at_this_coverage": {"r²SCAN": {"J_m2": -0.51, "percent_of_the_clean_work": -12.0}}, "agreement": "The methods agree on the sign. In r²SCAN, PBEsol and RPBE it lowers the work of separation of the interface. They span 0.48 eV, or 14% of the largest."}, "notes_on_the_results": {"doubts": ["A form that counts on the faces moves three or more of the host's atoms by over 0.6 Å in this narrow cell, so its energy may depend on the coverage. ", "In r²SCAN, on the faces, the cell without the guest is magnetic, which may be an artefact.", "The clean CuAl2 parts more easily within itself, so this isn't where the joint would break, and its own atoms may also gain by staying on the other face.", "So its faces are metastable, and the value of a guest that disturbs them is unsure by up to about 1.5 eV."]}}, "structure": {"about": "The lowest form at the interface, relaxed in r²SCAN, in Å, from the guest outwards. The interface is normal to z.", "cell": [[6.001, 6.001, 0.0], [-12.001, 6.001, 0.0], [-0.927, -0.064, 23.993]], "atoms": "S 0.00 0.00 0.00; Ta -0.34 -1.60 1.79; Ta -1.14 1.23 1.79; Ta 1.67 0.42 1.77; Al -1.97 -2.04 -0.57; Al 2.02 2.04 -0.58; Al -2.81 0.95 -0.44; Al 2.83 -0.79 -0.68; Al 0.91 -2.83 -0.55; Al -0.78 2.88 -0.50; N 0.06 0.03 3.23; Al 1.23 0.95 -2.92; Al -0.89 -0.87 -3.36; Cu 1.36 -1.76 -2.81; Ta -3.14 -0.78 1.78; Al -1.87 1.60 -2.81; Ta 0.87 3.23 1.76; Ta 2.48 -2.38 1.74; Cu -3.17 -0.60 -2.21; Cu -0.67 -3.17 -2.34; N -1.95 -1.97 3.23; N -2.75 0.84 3.23; N 2.06 2.03 3.23; N 0.87 -2.77 3.23; N -0.73 2.84 3.24; N 2.87 -0.77 3.22; Ta 3.65 2.42 1.74; Ta 0.45 -4.38 1.76; Ta -3.94 2.06 1.76; Ta 4.46 -0.37 1.73; Ta -1.94 4.04 1.79; Ta -0.33 -1.57 4.68; Ta -1.13 1.23 4.68; Ta 1.67 0.43 4.68; Al 4.80 1.26 -0.56; Al -4.86 -1.17 -0.55; Cu -1.43 4.16 -2.54; Al -3.51 3.68 -0.57; Cu -0.35 2.67 -4.37; Al 3.68 -3.58 -0.56; Cu 2.63 -0.39 -4.50; Al -2.92 -2.82 -3.47; Al 3.55 -2.50 -3.52; Cu -3.28 -0.32 -4.56; Al 1.43 -4.40 -3.24; Al 0.53 0.61 -5.60; Ta -3.13 -0.77 4.67; Cu -0.46 -3.24 -4.66; Al 4.58 0.67 -3.36; Al -5.50 1.59 -0.47; Ta 0.87 3.23 4.67; Al -4.64 1.44 -3.14; Ta 2.47 -2.36 4.67; N -4.74 -1.16 3.23; Al 5.66 -1.54 -0.56; N 4.85 1.24 3.23; N -3.54 3.65 3.24; N 3.67 -3.55 3.23; Cu -3.28 3.37 -3.89; N 0.07 0.04 6.13; Ta -5.93 0.03 1.74; Al -1.35 -1.26 -5.92; Ta 3.28 -5.17 1.77; Ta 5.27 -3.16 1.79; Al -5.28 -1.26 -3.40; Ta 0.47 -4.36 4.68; Ta 3.67 2.43 4.67; Ta -3.93 2.04 4.67; Al 1.63 -2.40 -5.75; Ta -1.93 4.04 4.67; Ta 4.47 -0.36 4.67; Al -2.51 1.78 -5.77; N -5.53 1.64 3.23; N 5.66 -1.55 3.23; N -1.93 -1.97 6.13; Cu 5.43 -3.29 -2.26; N -2.73 0.84 6.12; N 0.87 -2.76 6.14; N 2.07 2.04 6.13; N -0.72 2.84 6.12; N 2.87 -0.76 6.14; Al 3.48 1.68 -5.75; Al 1.59 3.63 -5.80; Cu -0.46 2.65 -6.85; Cu 2.48 -0.41 -6.96; Al -1.48 4.63 -5.60; Al 6.42 -1.31 -3.50; Al 4.59 -1.34 -5.83; Ta -5.93 0.04 4.66; Ta 7.27 -1.16 1.76; Al -7.59 -0.35 -0.52; Al 7.64 0.50 -0.45; Ta 3.27 -5.16 4.67; Ta 5.27 -3.16 4.67; Ta -0.32 -1.56 7.59; Cu -3.46 -0.31 -6.93; Ta -1.12 1.24 7.57; Ta 1.68 0.44 7.59; Cu -0.41 -3.28 -7.06; N -4.73 -1.17 6.12; N 4.87 1.24 6.14; N -3.53 3.64 6.12; N 3.67 -3.55 6.12; Al -5.54 0.51 -5.73; Cu 5.58 -3.40 -4.69; Al 3.50 -4.30 -5.91; Al -1.23 0.46 -8.05; N -7.54 -0.35 3.23; Al -7.45 0.64 -3.38; Ta -3.12 -0.76 7.57; Al 1.54 1.66 -7.94; Ta 0.88 3.24 7.60; Al -4.47 3.67 -5.98; N 7.66 0.44 3.23; Ta 2.48 -2.36 7.60; N -5.53 1.64 6.11; N 5.67 -1.55 6.12; Ta 7.27 -1.16 4.67; Al -2.54 -2.39 -8.02; Al 6.50 0.69 -5.83; Ta -3.92 2.04 7.57; Ta 0.48 -4.36 7.60; Ta 3.68 2.43 7.59; Ta -1.92 4.04 7.56; Ta 4.48 -0.36 7.60; Cu 8.53 -0.54 -2.36; N 0.08 0.05 9.01; Al 0.71 -1.61 -8.91; Al -2.43 3.63 -8.06; Al 4.54 0.59 -7.99; Al 3.52 -2.38 -8.31; Al -4.37 1.70 -8.10; N -1.92 -1.96 9.01; N -2.74 0.86 9.00; N 2.08 2.04 9.04; N -0.71 2.85 9.03; N 0.87 -2.75 9.06; N 2.89 -0.77 9.05; Al 1.48 -4.41 -8.38; Cu -0.55 2.49 -9.25; Ta -5.92 0.04 7.56; Cu 5.51 -3.45 -7.09; N -7.53 -0.36 6.11; Cu 8.50 -0.24 -4.69; Ta 3.28 -5.16 7.56; Cu 2.66 -0.10 -9.35; Ta 5.28 -3.16 7.57; N 7.67 0.44 6.12; Cu -3.30 -0.27 -9.31; Al -5.66 -1.18 -8.09; Cu -0.82 -3.58 -9.40; N -4.73 -1.16 9.03; N -3.53 3.64 8.99; Al 6.36 -1.23 -8.08; N 4.89 1.23 9.05; N 3.69 -3.56 9.01; Ta 7.28 -1.16 7.57; Ta -1.14 1.23 10.45; Ta -0.36 -1.54 10.49; Ta 1.67 0.41 10.48; N -5.51 1.65 8.99; Al 1.78 3.29 -10.01; N 5.68 -1.55 9.02; Ta -3.13 -0.75 10.45; Ta 2.50 -2.38 10.53; Ta 0.89 3.22 10.57; Cu 8.58 -0.28 -7.10; Al 1.01 0.88 -11.12; Ta -2.30 -3.56 10.49; Al -1.82 0.91 -11.14; Ta -1.96 4.07 10.44; Al -1.80 -1.93 -11.10; Ta -3.94 2.05 10.51; Ta 0.48 -4.39 10.53; Ta 4.49 -0.38 10.58; Cu 5.82 -3.16 -9.42; Cu 2.03 -1.26 -11.31; Al -7.63 0.75 -8.82; Cu 0.33 -2.95 -11.31; N -7.52 -0.36 8.96; Al 2.65 -3.58 -10.93; Al 3.75 1.30 -11.13; N 7.68 0.43 9.01; Al 4.38 -1.43 -10.93; Al -2.46 3.61 -11.03; Cu -0.12 2.98 -11.49; Ta -5.96 0.06 10.43; Al -4.53 1.52 -11.03; Ta 3.29 -5.18 10.42; Ta 5.30 -3.18 10.45; Cu -3.90 -0.80 -11.49; Cu 8.26 -0.73 -9.42; Al 6.49 0.69 -10.94; Ta 7.28 -1.19 10.46; Al -6.40 -0.53 -11.13; Cu 4.99 -4.05 -11.39; Al 6.90 -1.85 -11.17; Cu 9.13 0.09 -11.39"}, "run_times": ["relaxations with the learned potential PET-MAD, which propose the guest's sites, 3 runs (96 to 198 atoms): 59 to 1,243 s each on 16 vCPUs (AMD EPYC, Intel Xeon).", "r²SCAN relaxation, 4 runs (96 atoms): 94 to 246 s each on 8 vCPUs (AMD EPYC, Intel Xeon).", "r²SCAN single point, with a search for lower electronic states, in the DFT code, 2 runs (96 atoms): 359 to 433 s each on 8 vCPUs (AMD EPYC, Intel Xeon).", "PBEsol stresses of the perfect crystal, for its lattice, in the DFT code (6 atoms): 51 s on 16 vCPUs (AMD EPYC).", "PBEsol single point, with a search for lower electronic states, in the DFT code, 2 runs (96 atoms): 186 to 355 s each on 8 vCPUs (Intel Xeon).", "RPBE stresses of the perfect crystal, for its lattice, in the DFT code (6 atoms): 49 s on 16 vCPUs (AMD EPYC).", "RPBE single point, with a search for lower electronic states, in the DFT code, 2 runs (96 atoms): 218 to 235 s each on 8 vCPUs (AMD EPYC, Intel Xeon).", "r²SCAN relaxation, 25 runs (198 atoms): 16 to 59 s each on one H100.", "r²SCAN relaxation, 15 runs (198 atoms): 377 to 1,579 s each on 16 vCPUs (AMD EPYC, AMD EPYC 9755, Intel Xeon, Intel Xeon 6975P-C).", "r²SCAN single point, with a search for lower electronic states, in the DFT code, 4 runs (198 atoms): 80 to 496 s each on one H100.", "r²SCAN single point, with a search for lower electronic states, in the DFT code, in which at least one calculation stopped for want of memory, 3 runs: 197 to 406 s each on 16 vCPUs (AMD EPYC, Intel Xeon).", "r²SCAN single point, with a search for lower electronic states, in the DFT code, 3 runs (198 atoms): 738 to 1,644 s each on 32 vCPUs (AMD EPYC, Intel Xeon).", "r²SCAN single point, with a search for lower electronic states, in the DFT code, 3 runs (198 atoms): 2,081 to 2,820 s each on 16 vCPUs (Intel Xeon).", "PBEsol single point, with a search for lower electronic states, in the DFT code (198 atoms): 743 s on 16 vCPUs (Intel Xeon).", "PBEsol single point, with a search for lower electronic states, in the DFT code, 4 runs (198 atoms): 44 to 80 s each on one H100.", "RPBE single point, with a search for lower electronic states, in the DFT code (198 atoms): 873 s on 16 vCPUs (Intel Xeon).", "RPBE single point, with a search for lower electronic states, in the DFT code, 4 runs (198 atoms): 32 to 206 s each on one H100."]}